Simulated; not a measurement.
{"formula": "NaMnF3", "space_group": "Pnma", "property": "relaxed structure and ground state", "method": {"name": "PBE+U (U = 3.9 eV on Mn)", "program": "dft", "in_general": "The crystal is relaxed with density functional theory in a plane-wave PAW code, using PBE+U, with spin. That is PBE, a GGA functional, with Dudarev's U of 2.4 eV on V, 2.8 eV on Cr, 3.9 eV on Mn, 3.5 eV on Fe, 3.32 eV on Co, 6.2 eV on Ni, 4.38 eV on Mo and 6.2 eV on W. DFT starts from a learned potential's guess (PET-MAD or PET-OMat) where that lies near the starting structure, and from the starting structure too where the guess goes far. A few collinear magnetic orders are tried wherever a moment survives, and the relaxation keeps the starting symmetry unless such an order, or an order of the orbitals, lowers it. All this is at 0 K, for perfectly ordered crystals, without zero-point energy, spin–orbit coupling or long-range dispersion forces. Each U acts on the metal's d orbitals, made orthogonal to its neighbours' orbitals. The values are those that Wang et al. use (2021, Sci. Rep. 11, 15496), but we refitted V's, Cr's and Fe's to measured enthalpies, since theirs act on other orbitals and are too strong on these. With a U the d electrons can settle in several states, so the DFT code searches for the lowest within the cell. Where its orbitals have less symmetry than the crystal, the atoms are free to follow.", "caveats": ["The reference energies of O₂, F₂, Cl₂ and each metal with a U, and most values of U, were fitted to measured formation enthalpies, which may have included this crystal's."]}, "structure": {"cell": {"a": 5.848, "b": 8.153, "c": 5.632}, "sites": [["Na", "4c", 0.0558, 0.25, 0.5152], ["Mn", "4a", 0, 0, 0], ["F", "4c", 0.4444, 0.25, 0.3803], ["F", "8d", 0.1955, 0.5636, 0.3085]], "relaxed_in": "PBE+U (U = 3.9 eV on Mn)", "starting_structure": "a measured one from the Crystallography Open Database", "before_relaxation": {"space_group": "Pnma", "cell": {"a": 5.747, "b": 8.004, "c": 5.548}, "sites": [["Na", "4c", 0.0532, 0.25, 0.4926], ["Mn", "4a", 0, 0, 0], ["F", "4c", 0.4466, 0.25, 0.3792], ["F", "8d", 0.1935, 0.5578, 0.3124]]}}, "values": {"volume_Å3_per_atom": 13.43, "density_g_per_cm3": 3.34, "formation_energy_eV_per_atom": -3.005, "band_gap_eV": 3.89, "least_direct_gap_eV": 3.98, "magnetic_order": "antiferromagnetic", "net_spin_moment_μB_per_formula_unit": 0.0, "largest_atomic_spin_moment_μB": 4.26}, "measured": ["Measured at an unlisted temperature: a = 5.747 Å, b = 8.004 Å and c = 5.548 Å (Ricerca Scientifica 39, 21, 1969; COD 1527946). The relaxed volume is 5.2% larger. In the measured cell, the relaxed fractional coordinates put every atom within 0.13 Å of its measured place."], "notes_on_the_results": {"notes": ["Relaxed NaMnF₃: space group Pnma, 20 atoms in the primitive cell, 13.43 Å³ per atom, 3.34 g/cm³", "Neighbours: Na has 8 F at 2.32 to 2.93 Å [1 more F at 3.47 Å]. Mn has 6 F (2 at 2.14, 2 at 2.15 and 2 at 2.17 Å) [MnF₆ octahedron, angles 87 to 93°]. F1 has 2 Mn at 2.17 Å and 2 Na at 2.32 and 2.40 Å. F2 has 2 Mn at 2.14 and 2.15 Å and 3 Na (1 at 2.34, 1 at 2.67 and 1 at 2.93 Å). The shortest Na–Mn distance is 3.30 Å and Na–Na 3.94 Å.", "Formation energy: −3.005 eV per atom, from bcc Na (space group Im-3m), Mn's fitted energy and F₂'s fitted energy.", "Magnetism: antiferromagnetic, with no net moment. Spins are opposed in all of the Mn–Mn pairs at 4.06 Å and in all at 4.08 Å. The spins form alternating (110) layers, 2.4 Å apart. The pairs that F bridges at over 140° are Mn–F–Mn at 4.06 Å (142°), all opposed. The moments within atomic spheres, whose radii are about 0.4 of each atom's shortest bond and so grow with it, are Mn ±4.26 μB.", "This is the lowest state found from 17 collinear starts. On the structure relaxed from parallel spins, rougher runs with fewer k-points give the states these energies in meV per Mn, by the share of Mn–Mn pairs that are opposed: this order (all at 4.06 Å, all at 4.08 Å and none at 5.63 Å), −16.0; all at 4.06 Å, half at 4.08 Å and none at 5.63 Å, −13.7; all at 4.06 Å, none at 4.08 Å and none at 5.63 Å, −11.3; half at 4.06 Å, all at 4.08 Å and all at 5.63 Å, −10.7; parallel, 0. With the full k-points, and relaxed only where that promised a gain, this state lies 16.0 meV per Mn below parallel spins. This order promised next to none, so its structure is the one to which the parallel start relaxed. The list leaves out further states, from −10.7 up.", "Occupations of the d shells' natural orbitals, out of 1 for each spin, with U = 3.9 eV on Mn: Mn, majority 1.00 × 5 and minority 0.07 × 2, 0.02 × 3.", "Band gap (PBE+U): 3.89 eV, indirect, from the zone-boundary point k = (0, 0.5, 0.5) to Γ. The least direct gap is 3.98 eV, at Γ. Here k is in the reciprocal axes of the conventional cell."]}, "run_times": {"this_calculation": ["PBE+U single point, 21 runs (spin-polarised): from 6 s (20 atoms, 24 k-points, light settings) to 41 s (20 atoms, 150 k-points) on 4 vCPUs, summing to 6.5 min.", "PBE+U single point (20 atoms, 150 k-points, spin-polarised): 11 s on 16 vCPUs (AMD EPYC).", "PBE+U relaxation (20 atoms, 36 k-points, spin-polarised, 6 steps): 14 s on 16 vCPUs (AMD EPYC).", "PBE+U single point with band energies, 3 runs (20 atoms, 150 k-points, spin-polarised): from 11 s (bands at 10 k-points) to 20 s (bands at 98 k-points) on 16 vCPUs (Intel Xeon), summing to 43 s.", "Together these used 44 vCPU-minutes."]}}